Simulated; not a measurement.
{"formula": "PaU2S6", "space_group": "Immm", "property": "band gap", "method": {"name": "HSE06, without phonons or spin–orbit coupling", "program": "dft", "known_error": "We have no test on such magnets, and in our tests on four magnetic dioxides of actinides HSE06 missed the measured gap by 0.3 eV on average."}, "notes": ["The least direct gap is taken within one spin.", "HSE06's band edges were sought on its k-mesh, at points where the ground state's bands lie at or near their edges, and where its own levels pointed to a narrower gap. So a place that symmetry doesn't fix is usually taken from those bands, and is only rough.", "HSE06 with spin–orbit coupling isn't set up here for magnets.", "Spin–orbit coupling, which is left out, splits a partly filled f shell, and may change this gap markedly.", "Coordinates of k are in the reciprocal axes of the conventional cell.", "The remaining notes are on the crystal's structure and ground state.", "Few compounds of Pa have been made, so a missing competing phase is likelier than usual.", "A partly filled 5f shell has several states in r²SCAN, and a calculation can end in one that is up to 0.1 eV per atom above the lowest, with another gap and another ranking of the magnetic orders.", "The ground state's moments on uranium are the spins alone, without the orbital moments that spin–orbit coupling brings. The real moments on uranium, and their order, may be quite different, or they may vanish.", "r²SCAN puts the filled 5f levels of protactinium and uranium too high and the empty ones too low, which can close a gap, and then makes its magnetic order unreliable.", "r²SCAN can give a metal moments that are too large, or that the real one lacks, and can choose the wrong order."], "caution": "Some of these results are doubtful; see the notes after them.", "structure": {"cell": {"a": 4.588, "b": 6.555, "c": 13.898}, "sites": [["Pa", "2a", 0, 0, 0], ["U", "4i", 0, 0, 0.333], ["S", "4h", 0, 0.2578, 0.5], ["S", "8l", 0, 0.2467, 0.1629]], "relaxed_in": "r²SCAN", "starting_structure": "a calculated one from the Alexandria database"}, "values": {"band_gap_eV": 0.76, "gap_type": "indirect", "valence_top_at": "near k = (0, 0.44, 0)", "conduction_bottom_at": "near k = (0.33, 0, 1)", "least_direct_gap_eV": 0.86, "least_direct_gap_at": "near k = (0, 0.56, 0)", "band_gap_with_spin_orbit_eV": null}, "ground_state": {"method": "r²SCAN", "program": "dft", "energy_above_hull_meV_per_atom": 0, "band_gap_eV": 0.0, "band_gap_with_spin_orbit_eV": 0.0, "magnetic_order": "ferromagnetic"}, "notes_on_the_results": {"notes": ["Both edges belong to the majority spin.", "HSE06's state is the lower of two that were found with the d or f orbitals filled differently, by 61 meV per atom.", "The structure was relaxed as a metal's, since r²SCAN leaves it no gap.", "The remaining notes are on the crystal's structure and ground state.", "Spin–orbit coupling takes the ground state's density of states at the Fermi level from 0.32 to 0.45 per eV per atom."]}, "run_times": {"this_property": ["HSE06 single point with band energies, 4 runs (9 atoms, 72 k-points, spin-polarised): from 9.0 min (bands at 9 k-points) to 40 min (bands at 14 k-points) on 16 vCPUs, summing to 1.7 h.", "PBEsol+U single point, 2 runs (9 atoms, 16 k-points, spin-polarised): 12 to 57 s each on 4 vCPUs (Intel Xeon).", "PBEsol+U search for the lowest filling of the orbitals (9 atoms, 16 k-points, spin-polarised, light settings): 2.5 min on 4 vCPUs (Intel Xeon).", "Together these used 27 vCPU-hours."]}}